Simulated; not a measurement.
{"formula": "InAl3P4", "space_group": "P-43m", "property": "a dopant's or impurity's charge states, levels and formation energy", "of": {"defect": "interstitial Si"}, "series": ["Guests between the atoms in InAl3P4 (P-43m)", "Si between the atoms in different crystals"], "results": {"r²SCAN": {"method": {"name": "r²SCAN supercell at one k-point, searched from several starting structures in PBEsol, corrected for its size, and set against HSE06's band edges, with the energies of the states that are stable or nearly so from a larger supercell of 96 atoms", "program": "VASP 6.6.1 for the supercells and the alignment of the band edges, and our DFT code for the host's permittivities, gap in HSE06 and competing phases, with our own scripts for the search, the relaxations and the size correction", "known_error": "As it's run here, against 10 measured levels of interstitials (all in Si or Ge), this method was 0.08 eV off on average, or 7% of the gap (18% at worst), where guessing mid-gap is 27% off. Any that it didn't find in the gap (2) count as at its edge. That passed our mark. The tests of the method as it's run here weren't blind: the calculation, and our rules for which values count, were refined after results on those cases had been seen, though nothing was fitted to them. Formation energies were checked only for 8 interstitial 3d metals in Si, and were 0.43 eV (16%) from measured ones on average, and mostly too low.", "formation_energies": "They are VASP's, all lowered by 0.02 eV, which is our DFT code's difference from it on single points at a charge of +2, each with its own elements. That is because VASP's PAW files here are lighter."}, "values": {"host_band_gap_in_HSE06_eV": 2.4, "stable_charges": [4, 2, 0, -1, -2], "transition_levels": [{"charges": "+4/+2", "above_valence_band_eV": 0.69, "below_conduction_band_eV": 1.72}, {"charges": "+2/0", "above_valence_band_eV": 1.26, "below_conduction_band_eV": 1.14}, {"charges": "0/-1", "above_valence_band_eV": 2.36, "below_conduction_band_eV": 0.04}, {"charges": "-1/-2", "above_valence_band_eV": 2.39, "below_conduction_band_eV": 0.01}], "formation_energy_with_fermi_level_at_valence_band_top_eV": {"+4": 0.09, "+3": 0.99, "+2": 1.46, "+1": 2.91, "0": 3.98, "-1": 6.34, "-2": 8.73}, "formation_energy_with_fermi_level_in_mid_gap_eV": 3.86, "growth_for_these_energies": {"favours_the_defect": "most", "chemical_potentials_from_elements_at_0_K_eV": {"Si": 0.0}, "in_equilibrium_with": ["elemental Si"]}, "unpaired_electrons": {"+4": 0, "+2": 0, "0": 0, "-1": 1, "-2": 0}}, "bader_charges": {"method": "Bader's partition of r²SCAN's density in our DFT code, on VASP's structures and spins, in units of e. They are usually much smaller than formal charges.", "by_the_cell's_charge": {"+4": {"guest": 1.97, "nearest_neighbours": [{"element": "P", "count": 4, "mean_charge": -1.77, "in_the_perfect_crystal": -1.89}]}, "+2": {"guest": 0.9, "nearest_neighbours": [{"element": "P", "count": 4, "mean_charge": -1.8, "in_the_perfect_crystal": -1.89}]}, "0": {"guest": -0.89, "nearest_neighbours": [{"element": "In", "count": 1, "mean_charge": 0.79, "in_the_perfect_crystal": 0.95}, {"element": "Al", "count": 2, "mean_charge": 2.15, "in_the_perfect_crystal": 2.2}, {"element": "P", "count": 1, "mean_charge": -1.32, "in_the_perfect_crystal": -1.89}]}, "−1": {"guest": 0.14, "nearest_neighbours": [{"element": "Al", "count": 1, "mean_charge": 1.71, "in_the_perfect_crystal": 2.2}, {"element": "P", "count": 2, "mean_charge": -1.81, "in_the_perfect_crystal": -1.89}]}, "−2": {"guest": 0.16, "nearest_neighbours": [{"element": "Al", "count": 1, "mean_charge": 1.72, "in_the_perfect_crystal": 2.2}, {"element": "P", "count": 2, "mean_charge": -1.86, "in_the_perfect_crystal": -1.89}]}}}, "second_code": {"method": "Our DFT code repeated the stable states in r²SCAN as single points on VASP's structures and spins, with its own PAW files and its own energies of the elements. It then searched each for a lower electronic state, with the spin free and the atoms held. The structures, the band edges, any change in a larger supercell and any hydrogen-like estimate are taken from the first calculation, so those aren't checked.", "levels_above_valence_band": {"(+4/+2)": {"VASP_eV": 0.69, "dft_eV": 0.69, "difference_as_percent_of_the_gap": 0.0}, "(+2/0)": {"VASP_eV": 1.26, "dft_eV": 1.28, "difference_as_percent_of_the_gap": 0.7}, "(0/−1)": {"VASP_eV": 2.36, "dft_eV": 2.34, "difference_as_percent_of_the_gap": -0.5}, "(−1/−2)": {"VASP_eV": 2.39, "dft_eV": 2.38, "difference_as_percent_of_the_gap": -0.5}}, "formation_energy_from_the_elements_in_mid_gap": {"VASP_eV": 3.88, "dft_eV": 3.86, "difference_as_percent": -0.5}, "search_by_charge": {"+4": "It found no state more than 0.05 eV lower.", "+2": "It found no state more than 0.05 eV lower.", "0": "It found no state more than 0.05 eV lower.", "−1": "It found no state more than 0.05 eV lower.", "−2": "It found no state more than 0.05 eV lower."}}, "g0w0": {"method": "Our DFT code ran G₀W₀ from r²SCAN, without spin–orbit coupling, on the host's own cell, with a k-mesh of 3×3×3, and on the defect's closed shells, with the supercell's 48 sites and one k-point. A closed shell's quasiparticle gives the level with the atoms held, and our own code corrects that for the cell's size, taking its charge as a point. VASP's energy of the relaxation that follows is added where an electron leaves, and subtracted where one arrives. A level that takes several electrons at once is the mean of its steps. These levels weren't converged in the cell's size or checked against measurements, and a d or f level can depend strongly on the functional from which G₀W₀ starts.", "host's_gap_eV": 2.68, "levels": {"(+4/+2)": {"r²SCAN's_level_as_percent_of_HSE06's_gap": 29, "G₀W₀'s_level_above_its_valence_band_eV": 0.7, "as_percent_of_its_gap": 26, "steps": [{"from_charge": 4, "to_charge": 3, "G₀W₀'s_level_with_the_atoms_held_eV": 1.0, "r²SCAN's_relaxation_energy_eV": 0.1, "further_fall_to_the_orientation_as_found_eV": 0.06, "note": "That relaxation is to the final state as relaxed again from its copy nearest the initial structure. The further fall is probably an artefact of this supercell and its k-point. It enters the level as a relaxation does, since the larger supercell's change counts from the orientation as found.", "change_in_a_larger_supercell_eV": 0.09}, {"from_charge": 2, "to_charge": 3, "G₀W₀'s_level_with_the_atoms_held_eV": 0.33, "r²SCAN's_relaxation_energy_eV": 0.36, "doubt": "Relaxed from its copy nearest the initial structure, the final state lies 0.09 eV higher in this supercell, so the relaxation energy is unsure by at least that difference. The guest has a host atom's site at a charge of +3 but not at +2, so this relaxation energy includes that rearrangement.", "change_in_a_larger_supercell_eV": -0.21}]}, "(+2/0)": {"r²SCAN's_level_as_percent_of_HSE06's_gap": 53, "G₀W₀'s_level_above_its_valence_band_eV": 1.32, "as_percent_of_its_gap": 49, "steps": [{"from_charge": 2, "to_charge": 1, "G₀W₀'s_level_with_the_atoms_held_eV": 1.96, "r²SCAN's_relaxation_energy_eV": 0.66, "change_in_a_larger_supercell_eV": 0.21}, {"from_charge": 0, "to_charge": 1, "G₀W₀'s_level_with_the_atoms_held_eV": 0.38, "r²SCAN's_relaxation_energy_eV": 0.77, "doubt": "Relaxed from its copy nearest the initial structure, the final state lies 0.11 eV higher in this supercell, so the relaxation energy is unsure by at least that difference.", "change_in_a_larger_supercell_eV": -0.04}]}, "(0/−1)": {"r²SCAN's_level_as_percent_of_HSE06's_gap": 98, "G₀W₀'s_level_above_its_valence_band_eV": 2.56, "as_percent_of_its_gap": 95, "steps": [{"from_charge": 0, "to_charge": -1, "G₀W₀'s_level_with_the_atoms_held_eV": 2.66, "r²SCAN's_relaxation_energy_eV": 0.21, "doubt": "Relaxed from its copy nearest the initial structure, the final state lies 0.15 eV higher in this supercell, so the relaxation energy is unsure by at least that difference.", "change_in_a_larger_supercell_eV": 0.11}]}, "(−1/−2)": {"r²SCAN's_level_as_percent_of_HSE06's_gap": 99, "G₀W₀'s_level_above_its_valence_band_eV": 2.54, "as_percent_of_its_gap": 95, "steps": [{"from_charge": -2, "to_charge": -1, "G₀W₀'s_level_with_the_atoms_held_eV": 2.13, "r²SCAN's_relaxation_energy_eV": 0.36, "further_fall_to_the_orientation_as_found_eV": 0.13, "note": "That relaxation is to the final state as relaxed again from its copy nearest the initial structure. The further fall is probably an artefact of this supercell and its k-point. It enters the level as a relaxation does, since the larger supercell's change counts from the orientation as found.", "change_in_a_larger_supercell_eV": -0.07}]}}}}, "HSE06": {"method": {"name": "HSE06 supercell at one k-point, with the atoms relaxed from where r²SCAN left them after a search in PBEsol, and corrected for its size, with r²SCAN's changes of energy in a larger supercell of 96 atoms", "program": "Our DFT code, after the semilocal runs in VASP 6.6.1, with our own scripts for the search, the relaxations and the size correction", "known_error": "As it's run here, against 9 measured levels of interstitials (all in Si or Ge), this method was 0.13 eV off on average, or 12% of the gap (28% at worst), where guessing mid-gap is 26% off. Any that it didn't find in the gap (2) count as at its edge. That missed our pass mark, since it lacked over a fifth of the levels. It gave no value for 1 more. The tests of the method as it's run here weren't blind: the calculation, and our rules for which values count, were refined after results on those cases had been seen, though nothing was fitted to them."}, "values": {"host_band_gap_eV": 2.4, "stable_charges": [4, 2, 0, -2], "further_charges_may_be_stable": true, "transition_levels": [{"charges": "+4/+2", "above_valence_band_eV": 0.63, "below_conduction_band_eV": 1.77}, {"charges": "+2/0", "above_valence_band_eV": 1.25, "below_conduction_band_eV": 1.16}, {"charges": "0/-2", "above_valence_band_eV": 2.34, "below_conduction_band_eV": 0.06}]}}, "DD-RSH-CAM": {"method": {"name": "DD-RSH-CAM supercell at one k-point, with the atoms relaxed from where r²SCAN left them after a search in PBEsol, and corrected for its size, with r²SCAN's changes of energy in a larger supercell of 96 atoms", "program": "Our DFT code, after the semilocal runs in VASP 6.6.1, with our own scripts for the search, the relaxations and the size correction", "known_error": "As it's run here, against 9 measured levels of interstitials (all in Si or Ge), this method was 0.23 eV off on average, or 20% of the gap (54% at worst), and mostly too high, where guessing mid-gap is 26% off. Any that it didn't find in the gap (2) count as at its edge. That missed our pass mark, since it lacked over a fifth of the levels. It gave no value for 1 more. The tests of the method as it's run here weren't blind: the calculation, and our rules for which values count, were refined after results on those cases had been seen, though nothing was fitted to them."}, "values": {"host_band_gap_eV": 2.55, "stable_charges": [4, 2, 0, -1, -2], "transition_levels": [{"charges": "+4/+2", "above_valence_band_eV": 0.7, "below_conduction_band_eV": 1.84}, {"charges": "+2/0", "above_valence_band_eV": 1.36, "below_conduction_band_eV": 1.19}, {"charges": "0/-1", "above_valence_band_eV": 2.41, "below_conduction_band_eV": 0.14}, {"charges": "-1/-2", "above_valence_band_eV": 2.42, "below_conduction_band_eV": 0.13}]}}}, "formation_energy_from_the_elements_in_mid_gap": {"about": "The guest comes from its element at 0 K, and any atom that it replaces returns to its own, so no compound limits their chemical potentials. The Fermi level is in the middle of HSE06's gap, and each method has its own lowest charge there. The elements have r²SCAN's structures and magnetic orders in each method, but for weak moments and moves worth under 0.05 eV, and any change that r²SCAN found in a larger supercell is added in each. Unless it's noted otherwise, the r²SCAN and rev-vdW-DF2 values are VASP's, shifted by our DFT code's difference from it on single points in r²SCAN. The HSE06 value comes from the same code and supercells as its levels, with no dispersion forces. The rev-vdW-DF2 value comes from single points in VASP on r²SCAN's structures and spins, at each charge within 0.5 eV of the lowest in r²SCAN. HSE06's and rev-vdW-DF2's formation energies haven't been checked against measurements.", "r²SCAN": {"program": "VASP, shifted towards our DFT code", "charge": 2, "energy_eV": 3.86}, "HSE06": {"program": "our DFT code", "charge": 2, "energy_eV": 3.83, "by_charge_with_fermi_level_at_valence_band_top_eV": {"+4": 0.17, "+2": 1.43, "0": 3.92, "−2": 8.6}}, "rev-vdW-DF2": {"program": "VASP, shifted towards our DFT code", "charge": 2, "energy_eV": 3.57}, "agreement": {"on_the_sign": "they agree", "spread_eV": 0.29, "spread_as_percent_of_the_mean_size": 8}}, "explaining_quantities": {"about": "These are for the first supercell, and the charges that came out stable, except those whose energy is only an estimate. Each functional relaxes from the last one's structure, and stops once it's predicted to gain under 8 meV more (16 in r²SCAN, after its first step), so distances may be a few hundredths of an Å off its own minimum, or still the last one's. One k-point can split bonds that should be equal, by as much as 6% for a soft centre in a narrow gap, and so a splitting of that size doesn't show a real distortion. A guest's move off its site may be false too. Orbitals are Kohn–Sham ones at the supercell's one k-point, which misses the band edges, and count from that functional's own valence-band top with no correction for the cell's charge, so they aren't transition levels. The nearest atoms needn't all be bonded.", "host_band_edges_on_r²SCAN's_structure_with_the_mean_potentials_aligned": {"r²SCAN": {"valence_band_top_eV": 0.0, "conduction_band_bottom_eV": 2.06}, "HSE06": {"valence_band_top_eV": -0.28, "conduction_band_bottom_eV": 2.12}}, "host_static_permittivity_in_r²SCAN_principal_values": [10.2, 10.2, 10.2], "r²SCAN": {"moments_and_shares": "within VASP's atomic spheres", "by_charge": {"+4": {"nearest_atoms_Å": {"P": [2.26, 2.27, 2.35, 2.35]}, "largest_move_of_a_host_atom_Å": 2.84, "the_cell's_moment_μB": 0, "highest_filled_orbital": {"eV": -0.58, "percent_on_the_guest": 0}, "lowest_empty_orbital": {"eV": 1.55, "percent_on_the_guest": 9}}, "+2": {"no_atom_moved_in_this_functional": true, "nearest_atoms_Å": {"P": [2.33, 2.33, 2.34, 2.34]}, "largest_move_of_a_host_atom_Å": 0.14, "the_cell's_moment_μB": 0, "highest_filled_orbital": {"eV": 0.79, "percent_on_the_guest": 24}, "lowest_empty_orbital": {"eV": 1.99, "percent_on_the_guest": 21}}, "0": {"nearest_atoms_Å": {"P": [2.27], "Al": [2.41, 2.43, 2.77], "In": [2.6]}, "largest_move_of_a_host_atom_Å": 2.3, "the_cell's_moment_μB": 0, "highest_filled_orbital": {"eV": 0.32, "percent_on_the_guest": 11}, "lowest_empty_orbital": {"eV": 2.02, "percent_on_the_guest": 2}}, "-1": {"nearest_atoms_Å": {"P": [2.25, 2.26], "Al": [2.32], "In": [2.83]}, "largest_move_of_a_host_atom_Å": 1.24, "the_cell's_moment_μB": 1, "moment_on_the_guest_μB": 0.01, "highest_filled_orbital": {"eV": 1.34, "percent_on_the_guest": 7}, "lowest_empty_orbital": {"eV": 2.16, "percent_on_the_guest": 2}}, "-2": {"nearest_atoms_Å": {"P": [2.25, 2.26], "Al": [2.34], "In": [2.78]}, "largest_move_of_a_host_atom_Å": 1.27, "the_cell's_moment_μB": 0, "highest_filled_orbital": {"eV": 1.34, "percent_on_the_guest": 8}, "lowest_empty_orbital": {"eV": 2.43, "percent_on_the_guest": 2}}}}, "HSE06": {"moments_and_shares": "Hirshfeld's and Voronoi's, in our DFT code", "by_charge": {"+4": {"nearest_atoms_Å": {"P": [2.25, 2.27, 2.34, 2.35]}, "largest_move_of_a_host_atom_Å": 2.85, "the_cell's_moment_μB": 0, "highest_filled_orbital": {"eV": -0.62, "percent_on_the_guest": 0}, "lowest_empty_orbital": {"eV": 1.93, "percent_on_the_guest": 5}}, "+2": {"nearest_atoms_Å": {"P": [2.33, 2.33, 2.34, 2.34]}, "largest_move_of_a_host_atom_Å": 0.15, "the_cell's_moment_μB": 0, "highest_filled_orbital": {"eV": 0.87, "percent_on_the_guest": 15}, "lowest_empty_orbital": {"eV": 2.4, "percent_on_the_guest": 14}}, "0": {"nearest_atoms_Å": {"P": [2.27], "Al": [2.41, 2.43, 2.8], "In": [2.61]}, "largest_move_of_a_host_atom_Å": 2.31, "the_cell's_moment_μB": 0, "highest_filled_orbital": {"eV": 0.3, "percent_on_the_guest": 14}, "lowest_empty_orbital": {"eV": 2.42, "percent_on_the_guest": 5}}, "-2": {"nearest_atoms_Å": {"P": [2.25, 2.26], "Al": [2.34], "In": [2.77]}, "largest_move_of_a_host_atom_Å": 1.26, "the_cell's_moment_μB": 0, "highest_filled_orbital": {"eV": 1.38, "percent_on_the_guest": 8}, "lowest_empty_orbital": {"eV": 2.81, "percent_on_the_guest": 2}}}}, "DD-RSH-CAM": {"moments_and_shares": "Hirshfeld's and Voronoi's, in our DFT code", "by_charge": {"+4": {"nearest_atoms_Å": {"P": [2.25, 2.27, 2.34, 2.35]}, "largest_move_of_a_host_atom_Å": 2.85, "the_cell's_moment_μB": 0, "highest_filled_orbital": {"eV": -0.62, "percent_on_the_guest": 0}, "lowest_empty_orbital": {"eV": 2.1, "percent_on_the_guest": 5}}, "+2": {"nearest_atoms_Å": {"P": [2.32, 2.33, 2.33, 2.33]}, "largest_move_of_a_host_atom_Å": 0.15, "the_cell's_moment_μB": 0, "highest_filled_orbital": {"eV": 0.86, "percent_on_the_guest": 15}, "lowest_empty_orbital": {"eV": 2.56, "percent_on_the_guest": 13}}, "0": {"nearest_atoms_Å": {"P": [2.27], "Al": [2.41, 2.43, 2.79], "In": [2.62]}, "largest_move_of_a_host_atom_Å": 2.31, "the_cell's_moment_μB": 0, "highest_filled_orbital": {"eV": 0.3, "percent_on_the_guest": 14}, "lowest_empty_orbital": {"eV": 2.59, "percent_on_the_guest": 5}}, "-1": {"nearest_atoms_Å": {"P": [2.25, 2.26], "Al": [2.33], "In": [2.83]}, "largest_move_of_a_host_atom_Å": 1.23, "the_cell's_moment_μB": 1, "moment_on_the_guest_μB": 0.04, "highest_filled_orbital": {"eV": 1.47, "percent_on_the_guest": 6}, "lowest_empty_orbital": {"eV": 2.65, "percent_on_the_guest": 3}}, "-2": {"nearest_atoms_Å": {"P": [2.25, 2.26], "Al": [2.35], "In": [2.77]}, "largest_move_of_a_host_atom_Å": 1.26, "the_cell's_moment_μB": 0, "highest_filled_orbital": {"eV": 1.39, "percent_on_the_guest": 8}, "lowest_empty_orbital": {"eV": 2.98, "percent_on_the_guest": 2}}}}}, "structure": {"host": {"relaxed_in": "r²SCAN", "relaxed_by": "our DFT code", "cell": {"a": 5.579}, "sites": [["In", "1a", 0, 0, 0], ["Al", "3c", 0, 0.5, 0.5], ["P", "4e", 0.261, 0.261, 0.261]], "starting_structure": "an ordered model of a disordered alloy, made by putting other elements into a structure from the Materials Project or the Crystallography Open Database and relaxing it with the learned potential PET-OMat"}, "defect_in_r²SCAN": {"supercell_vectors_Å": [[-5.579, -5.579, 5.579], [-5.579, 5.579, 5.579], [-5.579, 0.0, -11.159]], "the_16_nearest_atoms_from_the_guest_by_charge_Å": {"+4": [["P", 1.3, 1.29, 1.31], ["P", 1.31, -1.31, -1.31], ["P", -1.48, 1.28, -1.3], ["P", -1.49, -1.29, 1.28], ["Al", -2.97, -0.01, -0.01], ["Al", 2.67, 2.77, -0.02], ["In", -0.23, -2.72, -2.72], ["Al", 2.67, -0.05, 2.78], ["Al", 2.67, -2.78, 0.06], ["Al", 2.68, 0.03, -2.79], ["In", -0.13, 2.77, 2.8], ["In", -0.04, 2.87, -2.91], ["In", -0.02, -2.91, 2.89], ["Al", -2.9, 2.92, 0.03], ["Al", -2.9, -2.93, -0.06], ["Al", -2.9, 0.04, 2.93]], "+2": [["P", 1.34, -1.35, 1.35], ["P", -1.35, -1.35, -1.34], ["P", 1.35, 1.36, -1.35], ["P", -1.35, 1.36, 1.35], ["Al", -0.01, 0.02, -2.92], ["Al", 2.92, 0.01, 0.01], ["Al", 0.0, 0.02, 2.92], ["Al", -0.01, -2.93, 0.01], ["Al", -2.93, 0.0, 0.0], ["Al", 0.0, 2.93, 0.0], ["P", 1.33, -1.34, -4.28], ["P", 4.27, 1.36, 1.37], ["P", -1.37, 4.27, -1.36], ["P", 1.35, 1.36, 4.28], ["P", 1.36, 4.27, 1.37], ["P", -1.37, 1.36, -4.27]], "0": [["P", 0.81, 2.08, -0.37], ["Al", 1.3, -1.57, 1.29], ["Al", -1.62, 1.31, 1.25], ["In", -1.42, -1.33, -1.73], ["Al", 0.94, 1.1, -2.36], ["P", 2.56, -0.05, 2.61], ["P", -0.18, 2.69, 2.6], ["P", 2.76, 2.78, 0.25], ["P", 2.58, -2.97, -0.12], ["P", -0.12, -2.97, 2.59], ["P", -2.98, 2.61, -0.22], ["P", -3.09, -0.05, 2.57], ["P", -2.88, -2.83, -0.22], ["P", 2.66, -0.13, -3.22], ["P", -0.06, -2.94, -3.1], ["Al", 1.14, 1.31, 3.97]], "-1": [["P", -0.91, 0.75, -1.92], ["P", 1.87, 0.9, 0.88], ["Al", 0.77, -2.19, -0.14], ["In", -1.93, -0.83, 1.89], ["Al", 0.43, 1.94, 2.38], ["Al", -2.41, 1.9, -0.51], ["P", -1.09, -3.05, 0.99], ["P", -0.91, 3.18, 0.84], ["In", 3.01, -1.08, 2.05], ["P", -0.74, 0.38, 3.76], ["P", -3.8, 0.4, 0.69], ["Al", 0.54, 1.92, -3.36], ["Al", 3.31, 1.98, -0.61], ["P", 1.94, -2.82, -2.03], ["In", -2.25, -1.03, -3.2], ["P", 1.93, 3.28, -2.02]], "-2": [["P", 0.89, 1.9, 0.81], ["P", -1.84, -0.94, 0.92], ["Al", -0.84, 0.02, -2.19], ["In", 1.88, -1.88, -0.79], ["Al", 2.34, 0.43, 1.92], ["Al", -0.5, -2.47, 2.0], ["P", 1.05, -1.04, -3.05], ["P", 0.83, -0.9, 3.21], ["In", -2.71, -1.81, -1.39], ["Al", -3.3, 0.54, 1.93], ["Al", -0.6, 3.31, 1.96], ["P", 3.78, -0.85, 0.52], ["P", 0.78, -3.81, 0.47], ["In", 2.19, 3.15, -1.0], ["P", -1.86, 1.98, -2.91], ["P", -2.0, 1.96, 3.31]]}}}, "notes": {"on all the methods": ["Charges from +4 to −2 were calculated, in a supercell of 48 atoms whose images lie 9.7 Å apart. There, at one mean-value k-point, away from Γ, VASP relaxed 247 defect structures with PBEsol, and then, with r²SCAN, the best at each charge that the defect held. A relaxation stops, often at its first step in the second functional, once it is predicted to gain under 4 meV more in the first or 8 meV in the second (16 after its first step), and that gain is counted. One that runs out of steps may have up to 50 meV left. The size correction (after Kumagai and Oba) uses a static permittivity of 10.2. Of the structures in PBEsol, 168 began from random places, at charges of +4, +3, +2, +1, 0, −1 and −2, and two of these came to no usable end. An earlier best structure at each such charge was also relaxed further in PBEsol, towards a tolerance of 0.2 meV. Where PBEsol left other forms near the best there, the lowest few were relaxed in r²SCAN too. Last, eight in PBEsol began from the best structure of a nearby charge. That stage, with its finds carried to nearby charges, lowered the first supercell's own state by 0.07 eV at +3, 0.47 eV at +1 and 0.06 eV at 0. Since the first supercell's size can decide between close structures, one more of them, at a charge of −1, was relaxed in r²SCAN in a larger one too. No clearly lower state came of that.", "Only its likeliest places and some random ones were calculated, so a lower one may have been missed.", "A guest that takes a host atom's site, and leaves that atom between the others, can count as this defect too, but the search often misses such forms. The values aren't compared with those of the two as separate defects, which may cost less.", "At a charge of +4 it has in effect taken one Al's site in the first supercell, so the atom without a site is the host's.", "At a charge of 0 it has in effect taken one P's site in the first supercell, so the atom without a site is the host's.", "Only the nearest neighbours are listed, so longer bonds may be left out.", "Every value leaves out spin–orbit coupling, which in r²SCAN narrows the host's gap by 0.04 eV (2%).", "The host was relaxed with its symmetry kept. On a coarser k-mesh that both codes took, VASP's gap with the supercell's PAW files differs from our DFT code's in HSE06 by +0.001 eV (+0.1%), and in DD-RSH-CAM by +0.004 eV (+0.1%).", "DD-RSH-CAM's share of exact exchange comes from the electronic permittivity in r²SCAN, and wasn't made self-consistent. Fitted to the screening in the random-phase approximation on r²SCAN's bands, its inverse range is 1.23 Å⁻¹.", "The search can still miss a lower structure. In 91 settled defects of a random sample, twelve further random starting structures at each charge that they held lowered the least energy at some Fermi level by over 0.1 eV in 11, in r²SCAN's first supercell. The median of those falls was 0.4 eV (17% of the gap), and the largest 1.9 eV. Counting unstable charges too, 27 of 424 states fell by over 0.1 eV. This record's search had one more round than was tested there, and how often that still misses a structure wasn't measured.", "At a charge of +3, +1 and 0, the search's last stage replaced its earlier state, for a gain of under 0.5 eV. That earlier state could still be the lower in a larger supercell or a hybrid.", "To scale any error here, 0.1 eV is 4.2% of this crystal's gap in HSE06. The tests and other runs of ours that the methods' notes cite mostly used earlier builds of the programs."], "on r²SCAN": ["Aligned by the mean electrostatic potential, HSE06's valence-band top lies 0.28 eV below r²SCAN's, and its conduction-band bottom 0.06 eV above r²SCAN's, whose gap is 2.06 eV with the supercell's settings. Unless it is said below, a deep level stays put while those edges move, so its depth changes by that edge's shift.", "With r²SCAN, VASP also relaxed the states that are stable or nearly so in a larger supercell, of 96 atoms whose images lie 13.7 Å apart, and corrected them likewise. That changed their energies by −0.01 eV at +4, +0.08 eV at +3, −0.13 eV at +2, +0.08 eV at +1, +0.05 eV at 0, +0.15 eV at −1 and +0.08 eV at −2. The results include those changes, while the structures and the relaxation that follows a capture are the first cell's. Any other charge takes the change of the nearest one that was repeated. Counting from the valence-band top, the first cell alone gave (+4/+2) at 0.75 eV; (+2/0) at 1.18 eV; (0/−1) at 2.25 eV. A still larger cell might move (0/−1) by up to as much again, either way.", "The level (+4/+2) takes more than one electron at once (negative U), and there the charge +3 lies 0.22 eV higher. The level (+2/0) takes more than one electron at once (negative U), and there the charge +1 lies 0.19 eV higher.", "At a charge of +2, it has 4 P at 2.34 Å. At a charge of +4, it has 4 P at 2.26 to 2.35 Å, and one Al atom has moved 2.8 Å away from it. At a charge of 0, it has 1 P at 2.27 Å, 2 Al at 2.41 to 2.43 Å and 1 In at 2.60 Å, and one P atom has moved 2.3 Å away from it, and two P have formed a bond of 2.16 Å. At a charge of −1, with one unpaired electron and 34% of the atoms' spin on one Al, it has 2 P at 2.25 Å and 1 Al at 2.32 Å, and one Al atom has moved 1.2 Å away from it. At a charge of −2, it has 2 P at 2.25 Å and 1 Al at 2.34 Å, and one Al atom has moved 1.3 Å away from it.", "The atoms then rearrange, by 18.2 amu^½ Å in mass-weighted distance, and give 0.45 eV to phonons, so the emission peaks at 0.87 eV. Of that relaxation, 0.05 eV is the correction for the cell's size, mostly for the ions' polarisation beyond it. The motion and its forces are only those within the cell. An atom moves by 1.5 Å or more, even to the nearest copy of the final structure. Any error in HSE06's gap passes into these energies. That isn't among the levels above, since the state at a charge of +1 misses being stable by 0.19 eV where it comes nearest. In that state, with one unpaired electron and 57% of the atoms' spin on one Si, it has 2 P at 2.22 Å and 1 Al at 2.31 Å, and one Al atom has moved 1.2 Å away from it. One pair of parabolas doesn't describe so long a move, so the phonons' energy, the Huang–Rhys factor and the barrier can't be trusted. In our tests of an earlier version of this method in GaN, emission peaks were 0.15 to 0.9 eV too low, or 4 to 26% of its gap.", "That near the conduction-band bottom, and at so high a charge, (−1/−2) may not lie in the gap at all, given the error of the correction for the cell's size.", "The size correction reaches 3.1 eV in the first supercell, so the energy at a charge of +4 and +3 is less sure. The level (0/−1) lies inside r²SCAN's own conduction band, and would leave the gap if it moved with that edge to HSE06's. The level (−1/−2) lies inside r²SCAN's own conduction band, and would leave the gap if it moved with that edge to HSE06's. The charge −1 is stable by only 0.02 eV, which is within this method's error, so it may not be stable at all. HSE06 often makes so wide a gap too narrow, by a few tenths of an eV or, in the widest, by over 2 eV, so levels may lie further from one edge or both than is given, and one just inside the true gap may be missed. The edges' error also passes into the formation energies of charged states, and of those with a shallow or localised carrier.", "The chemical potentials rest on energies at 0 K in r²SCAN, by our DFT code, of the elements, the host and any competing phases, each relaxed within its symmetry and searched for lower magnetic states in small cells. Those phases were picked from lists of known and predicted crystals by earlier calculations and learned potentials' estimates, so one may have been missed. Unmeasured cells that seem to be only the host with a little of the guest weren't counted."], "on HSE06": ["Our DFT code then relaxed the perfect cell and seven of the defect's structures in HSE06, on the same lattice. The perfect cell's atoms moved by up to 0.01 Å, which gained 0.00 eV, and the defect's structures were given the same moves beforehand. The valence-band top and the gap of 2.40 eV are HSE06's by our DFT code for the crystal's own cell, whose atoms were relaxed likewise, but on a k-mesh and with its symmetry kept. That hardly changed the gap.", "At each structure's end our DFT code searched for a lower electronic state, with the net spin free. The atoms were held in that search, so it can miss a state that is lower only once they have moved. For the states that count it found none more than 0.03 eV lower.", "With r²SCAN, VASP also relaxed the states that are stable or nearly so in a larger supercell, of 96 atoms whose images lie 13.7 Å apart, and corrected them likewise. That changed their energies by −0.01 eV at +4, +0.08 eV at +3, −0.13 eV at +2, +0.08 eV at +1, +0.05 eV at 0, +0.15 eV at −1 and +0.08 eV at −2. HSE06 wasn't run in that cell, and its energies at those charges are given the same changes. A still larger cell might move a level by up to as much again, either way. Any other charge takes the change of the nearest one that was repeated.", "As the Fermi level rises through the gap, the defect's charge goes from +4 to +2, then 0, then −2. (+4/+2) lies 0.63 eV above the valence-band top and 1.77 eV below the conduction-band bottom. It takes more than one electron at once (negative U), and there the charge +3 lies 0.26 eV higher. (+2/0) lies 1.25 eV above the valence-band top and 1.16 eV below the conduction-band bottom. It takes more than one electron at once (negative U), and there the charge +1 lies 0.24 eV higher. (0/−2) lies 2.34 eV above the valence-band top and 0.06 eV below the conduction-band bottom. It takes more than one electron at once, but there the charge −1 lies 0.02 eV higher, so near that a negative U isn't shown.", "Counting from the valence-band top, the study from r²SCAN's energies, in the same gap, has (+4/+2) at 0.68 eV; (+2/0) at 1.26 eV; (0/−1) at 2.36 eV; (−1/−2) at 2.39 eV.", "At a charge of +2, it has 4 P at 2.33 Å. At a charge of +4, it has 4 P at 2.25 to 2.35 Å, and one Al atom has moved 2.8 Å away from it. At a charge of 0, it has 1 P at 2.27 Å, 2 Al at 2.42 Å and 1 In at 2.61 Å, and one P atom has moved 2.3 Å away from it, and two P have formed a bond of 2.16 Å. At a charge of −2, it has 2 P at 2.26 Å and 1 Al at 2.34 Å, and one Al atom has moved 1.3 Å away from it.", "The defect's own relaxation in HSE06 gained 0.01 eV at +4, 0.01 eV at +3, 0.01 eV at +2, 0.01 eV at +1, 0.02 eV at 0, 0.01 eV at −1 and 0.01 eV at −2.", "The following capture's numbers are only for information, and aren't settled, since one of its two states isn't counted as stable. At a charge of +1 the defect can capture an electron from the conduction-band bottom, which frees 1.40 eV. The atoms then rearrange, by 18.2 amu^½ Å in mass-weighted distance, and give 0.48 eV to phonons, so the emission peaks at 0.92 eV. Of that relaxation, 0.05 eV is the correction for the cell's size, mostly for the ions' polarisation beyond it. The motion and its forces are only those within the cell. An atom moves by 1.5 Å or more, even to the nearest copy of the final structure. By the forces that set off that motion, the phonons' mean energy is 26 meV, and so the Huang–Rhys factor is 18. That makes the band 0.26 eV wide at half its height in the cold, and 0.39 eV at 300 K. The two states' parabolas cross 0.44 eV up, which is the classical barrier to capture without light. Any error in HSE06's gap passes into these energies. This capture is at the level (+1/0), 1.01 eV above the valence-band top and 1.40 eV below the conduction-band bottom. That isn't among the levels above, since the state at a charge of +1 misses being stable by 0.24 eV where it comes nearest. In that state, with one unpaired electron and 43% of the atoms' spin on one Si, it has 2 P at 2.22 Å and 1 Al at 2.32 Å, and one Al atom has moved 1.2 Å away from it.", "That near the conduction-band bottom, and at so high a charge, (0/−2) may not lie in the gap at all, given the error of the correction for the cell's size.", "HSE06 often makes so wide a gap too narrow, by a few tenths of an eV or, in the widest, by over 2 eV, so levels may lie further from one edge or both than is given, and one just inside the true gap may be missed."], "on DD-RSH-CAM": ["Our DFT code then relaxed the perfect cell and seven of the defect's structures in DD-RSH-CAM, on the same lattice. The perfect cell's atoms hardly moved. The valence-band top and the gap of 2.55 eV are DD-RSH-CAM's by our DFT code for the crystal's own cell, whose atoms were relaxed likewise, but on a k-mesh and with its symmetry kept. That hardly changed the gap. DD-RSH-CAM's share of exact exchange falls from 100% at short range to 13% at long range, which is the inverse of the crystal's electronic permittivity, and is half way between at 0.4 Å.", "At each structure's end our DFT code searched for a lower electronic state, with the net spin free. The atoms were held in that search, so it can miss a state that is lower only once they have moved. For the states that count it found none more than 0.03 eV lower.", "With r²SCAN, VASP also relaxed the states that are stable or nearly so in a larger supercell, of 96 atoms whose images lie 13.7 Å apart, and corrected them likewise. That changed their energies by −0.01 eV at +4, +0.08 eV at +3, −0.13 eV at +2, +0.08 eV at +1, +0.05 eV at 0, +0.15 eV at −1 and +0.08 eV at −2. DD-RSH-CAM wasn't run in that cell, and its energies at those charges are given the same changes. A still larger cell might move a level by up to as much again, either way. Any other charge takes the change of the nearest one that was repeated.", "As the Fermi level rises through the gap, the defect's charge goes from +4 to +2, then 0, then −1, then −2. (+4/+2) lies 0.70 eV above the valence-band top and 1.84 eV below the conduction-band bottom. It takes more than one electron at once (negative U), and there the charge +3 lies 0.25 eV higher. (+2/0) lies 1.36 eV above the valence-band top and 1.19 eV below the conduction-band bottom. It takes more than one electron at once (negative U), and there the charge +1 lies 0.27 eV higher. (0/−1) lies 2.41 eV above the valence-band top and 0.14 eV below the conduction-band bottom. (−1/−2) lies 2.42 eV above the valence-band top and 0.13 eV below the conduction-band bottom.", "Counting from the valence-band top, the study from r²SCAN's energies, in HSE06's gap of 2.4 eV, has (+4/+2) at 0.68 eV; (+2/0) at 1.26 eV; (0/−1) at 2.36 eV; (−1/−2) at 2.39 eV. That puts (+4/+2) 1.72 eV, (+2/0) 1.14 eV, (0/−1) 0.05 eV and (−1/−2) 0.01 eV below HSE06's conduction-band bottom.", "At a charge of +2, it has 4 P at 2.33 Å. At a charge of +4, it has 4 P at 2.25 to 2.35 Å, and one Al atom has moved 2.8 Å away from it. At a charge of 0, it has 1 P at 2.27 Å, 2 Al at 2.42 Å and 1 In at 2.62 Å, and one P atom has moved 2.3 Å away from it, and two P have formed a bond of 2.16 Å. At a charge of −1, with one unpaired electron, it has 2 P at 2.26 Å and 1 Al at 2.33 Å, and one Al atom has moved 1.2 Å away from it. At a charge of −2, it has 2 P at 2.25 Å and 1 Al at 2.35 Å, and one Al atom has moved 1.3 Å away from it.", "The defect's own relaxation in DD-RSH-CAM gained 0.01 eV at +4, 0.00 eV at +3, 0.00 eV at +2, 0.01 eV at +1, 0.02 eV at 0, 0.01 eV at −1 and 0.01 eV at −2.", "The following capture's numbers are only for information, and aren't settled, since one of its two states isn't counted as stable. At a charge of +1 the defect can capture an electron from the conduction-band bottom, which frees 1.45 eV. The atoms then rearrange, by 18.2 amu^½ Å in mass-weighted distance, and give 0.45 eV to phonons, so the emission peaks at 1.00 eV. Of that relaxation, 0.05 eV is the correction for the cell's size, mostly for the ions' polarisation beyond it. The motion and its forces are only those within the cell. An atom moves by 1.5 Å or more, even to the nearest copy of the final structure. By the forces that set off that motion, the phonons' mean energy is 26 meV, and so the Huang–Rhys factor is 17. That makes the band 0.26 eV wide at half its height in the cold, and 0.38 eV at 300 K. The two states' parabolas cross 0.55 eV up, which is the classical barrier to capture without light. Any error in DD-RSH-CAM's gap passes into these energies. This capture is at the level (+1/0), 1.09 eV above the valence-band top and 1.45 eV below the conduction-band bottom. That isn't among the levels above, since the state at a charge of +1 misses being stable by 0.27 eV where it comes nearest. In that state, with one unpaired electron and 42% of the atoms' spin on one Si, it has 2 P at 2.22 Å and 1 Al at 2.32 Å, and one Al atom has moved 1.2 Å away from it.", "That near the conduction-band bottom, and at so high a charge, (−1/−2) may not lie in the gap at all, given the error of the correction for the cell's size.", "The charge −1 is stable by only 0.01 eV, which is within this method's error, so it may not be stable at all."]}, "run_times": ["HSE06 single point, with a search for lower states, in our DFT code, 2 runs (48 to 49 atoms): 54 to 60 s each on 8 vCPUs (AMD EPYC).", "HSE06 relaxation, with a search for lower states, in our DFT code, 9 runs (48 to 49 atoms): 34 to 271 s each on 8 vCPUs (AMD EPYC, Intel Xeon).", "HSE06 band edges of the host in our DFT code, 2 runs (8 atoms): 5 to 9 s each on 16 vCPUs (AMD EPYC).", "HSE06 relaxation of the host's own cell in our DFT code (8 atoms): 13 s on 8 vCPUs (AMD EPYC).", "DD-RSH-CAM single point, with a search for lower states, in our DFT code, 2 runs (48 to 49 atoms): 67 to 95 s each on 8 vCPUs (AMD EPYC, Intel Xeon).", "DD-RSH-CAM relaxation, with a search for lower states, in our DFT code, 9 runs (48 to 49 atoms): 33 to 576 s each on 8 vCPUs (AMD EPYC, Intel Xeon).", "DD-RSH-CAM band edges of the host in our DFT code, 2 runs (8 atoms): 6 to 10 s each on 16 vCPUs (AMD EPYC).", "DD-RSH-CAM relaxation of the host's own cell in our DFT code (8 atoms): 36 s on 8 vCPUs (Intel Xeon).", "HSE06 single point of a reference in our DFT code (2 atoms): 7 s on 8 vCPUs (AMD EPYC).", "r²SCAN single point, with a search for lower states, in our DFT code, 6 runs (48 to 49 atoms): 22 to 80 s each on 8 vCPUs (AMD EPYC, Intel Xeon).", "r²SCAN single point of a reference in our DFT code (2 atoms): 2 s on 8 vCPUs (AMD EPYC).", "G₀W₀ of the host in our DFT code (8 atoms): 8 s on 16 vCPUs (Intel Xeon).", "G₀W₀ of a doped supercell in our DFT code, 4 runs (49 atoms): 39 to 105 s each on 16 vCPUs (Intel Xeon)."]}